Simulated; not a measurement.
{"formula": "Sr3Ga4Al7", "space_group": "C2/m", "property": "electric field gradients and quadrupole couplings", "method": {"name": "r²SCAN", "program": "dft", "known_error": "In our tests on 74 crystals, 83 quadrupole couplings of various elements lay typically 10% from the measured ones, and within 25% four times in five, though small ones can be far off."}, "notes": ["The gradients are for atoms at rest. Vzz is the tensor's principal value of largest size. A coupling is the size of eQVzz/h, for the isotope's tabulated quadrupole moment Q (Stone, IAEA, INDC(NDS)-0833, 2021). A site's number counts its element's sites in the structure's order."], "caution": "Some of these results are doubtful; see the notes after them.", "structure": {"cell": {"a": 16.417, "b": 4.391, "c": 10.129, "beta": 126.06}, "sites": [["Sr", "2a", 0, 0, 0], ["Sr", "4i", 0.311, 0, 0.3086], ["Ga", "4i", 0.1339, 0, 0.8554], ["Ga", "4i", 0.342, 0, 0.7175], ["Al", "2c", 0, 0, 0.5], ["Al", "4i", 0.1505, 0, 0.4238], ["Al", "4i", 0.3314, 0, 0.9744], ["Al", "4i", 0.4968, 0, 0.7067]], "relaxed_in": "r²SCAN", "starting_structure": "a calculated one from the Alexandria database"}, "values": {"sites": {"Sr1": {"Vzz_1e21_V_per_m2": -1.15, "asymmetry": 0.53, "isotope": "87Sr", "quadrupole_coupling_size_MHz": 8.49, "highest_NQR_line_MHz": 1.38}, "Sr2": {"Vzz_1e21_V_per_m2": 2.08, "asymmetry": 0.72, "isotope": "87Sr", "quadrupole_coupling_size_MHz": 15.3, "highest_NQR_line_MHz": 2.44}, "Ga1": {"Vzz_1e21_V_per_m2": 3.37, "asymmetry": 0.83, "isotope": "69Ga", "quadrupole_coupling_size_MHz": 13.9, "highest_NQR_line_MHz": 7.74}, "Ga2": {"Vzz_1e21_V_per_m2": 1.48, "asymmetry": 0.51, "isotope": "69Ga", "quadrupole_coupling_size_MHz": 6.11, "highest_NQR_line_MHz": 3.19}, "Al1": {"Vzz_1e21_V_per_m2": -1.25, "asymmetry": 0.69, "Vzz_axis": "at 60° to its shortest bond (to Ga)", "isotope": "27Al", "quadrupole_coupling_size_MHz": 4.43, "highest_NQR_line_MHz": 1.23}, "Al2": {"Vzz_1e21_V_per_m2": 1.67, "asymmetry": 0.76, "Vzz_axis": "at 87° to its shortest bond (to Ga)", "isotope": "27Al", "quadrupole_coupling_size_MHz": 5.92, "highest_NQR_line_MHz": 1.63}, "Al3": {"Vzz_1e21_V_per_m2": 0.7, "asymmetry": 0.23, "Vzz_axis": "at 71° to its shortest bond (to Ga)", "isotope": "27Al", "quadrupole_coupling_size_MHz": 2.47, "highest_NQR_line_MHz": 0.733}, "Al4": {"Vzz_1e21_V_per_m2": -1.28, "asymmetry": 0.77, "Vzz_axis": "at 39° to its shortest bond (to Ga)", "isotope": "27Al", "quadrupole_coupling_size_MHz": 4.54, "highest_NQR_line_MHz": 1.25}}}, "ground_state": {"method": "r²SCAN", "program": "dft", "energy_above_hull_meV_per_atom": 86, "magnetic_order": "none"}, "notes_on_the_results": {"notes": ["By Löwdin's projections, Al1's p orbital along the axis of Vzz holds 0.70 electrons, and the two across it 0.62 each on average; Al2's p orbital along the axis of Vzz holds 0.58 electrons, and the two across it 0.68 each on average; Al4's p orbital along the axis of Vzz holds 0.74 electrons, and the two across it 0.64 each on average. These counts move charge from anions to cations, so they compare only between sites with like neighbours, and to about 0.03 electron. In our tests an imbalance of under 0.2 electron followed the gradient poorly.", "At Sr1, Sr2, Ga1 and Ga2, a coarser mesh of k-points may change the gradient by up to a quarter, or by 0.04 × 10²¹ V/m² where it is small.", "Where the asymmetry is near 1, Vzz's sign and axis say little."]}, "run_times": {"this_property": ["r²SCAN single point with electric field gradients, 2 runs (14 atoms): 11 s (324 k-points) and 17 s (675 k-points) on 16 vCPUs (AMD EPYC).", "r²SCAN single point (14 atoms, 324 k-points): 19 s on 16 vCPUs (Intel Xeon).", "Together these used 13 vCPU-minutes."]}}